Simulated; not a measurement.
{"formula": "NaZnCo2F8", "space_group": "Cmmm", "property": "effective masses", "method": {"name": "r²SCAN+U without spin–orbit coupling or phonons, as the bare bands' conductivity masses, averaged over each edge's carriers at 300 K", "program": "The DFT code and BoltzTraP2 26.3.1"}, "notes": ["A carrier's mass is the harmonic mean over directions.", "The distance to the next band is the least at one k-point, among the states within 0.1 eV of the edge.", "The moments are held in their order, which a real crystal may have lost at 300 K. Another order, even of nearly the same energy, can halve or double a heavy mass.", "Values are capped at 50 mₑ. A heavier mass is only rough, and the interpolation's noise can make it far too light.", "These masses can depend strongly on the U, and with the same U two codes differed by a quarter in one of our tests. Real carriers in such a crystal may hop as small polarons, which are left out.", "The remaining notes are on the crystal's structure and ground state.", "In our tests on five chlorides and bromides, the gap in r²SCAN with a U was up to 1.5 eV too narrow. We have tested no fluoride, whose gap may be several eV too narrow.", "r²SCAN+U can choose the wrong magnetic order, or give one to a crystal that really has none."], "caution": "Some of these results are doubtful; see the notes after them.", "structure": {"cell": {"a": 6.595, "b": 6.8, "c": 6.331}, "sites": [["Na", "2a", 0, 0, 0], ["Zn", "2d", 0, 0, 0.5], ["Co", "4l", 0, 0.5, 0.2504], ["F", "4i", 0, 0.323, 0], ["F", "4j", 0, 0.3079, 0.5], ["F", "8o", 0.2101, 0, 0.2708]], "relaxed_in": "r²SCAN+U (U = 2.3 eV on Co)", "starting_structure": "a calculated one from the Alexandria database"}, "values": {"electron_mass_mₑ": 23, "electron_masses_by_direction_mₑ": {"along c": 15, "along a": 16, "along b": "over 50"}, "electron_density_of_states_mass_mₑ": 13, "effective_density_of_conduction_states_at_300_K_per_cm3": 1.2e+21, "distance_to_the_next_conduction_band_of_its_spin_eV": 2.16, "hole_mass_mₑ": 35, "hole_masses_by_direction_mₑ": {"along a": 16, "along c": 42, "along b": "over 50"}, "hole_density_of_states_mass_mₑ": 18, "effective_density_of_valence_states_at_300_K_per_cm3": 1.8e+21, "distance_to_the_next_valence_band_of_its_spin_eV": 0.9}, "ground_state": {"method": "r²SCAN+U", "program": "dft", "energy_above_hull_meV_per_atom": 29, "magnetic_order": "antiferromagnetic"}, "notes_on_the_results": {"notes": ["Electrons: 14.9 mₑ along c, 15.5 along a and 2000 along b, with a harmonic mean of 22.7. Their density-of-states mass, with all bands and valleys, is 13.1 mₑ. At the edge's own wavevector, the next band of its spin lies 2.31 eV higher. Among the states within 0.1 eV of the edge, that vertical distance falls to about 2.16 eV.", "Holes: 16.2 mₑ along a, 42.0 along c and 1000 along b, with a harmonic mean of 34.7. Their density-of-states mass, with all bands and valleys, is 17.6 mₑ. At the edge's own wavevector, the next band of its spin lies 1.52 eV lower. Among the states within 0.1 eV of the edge, that vertical distance falls to about 0.90 eV.", "HSE06 puts a band edge in another valley, so the masses may differ from these.", "The gap of these bands, 0.11 eV, is well under HSE06's, 0.57, but HSE06 can overstate the gaps of such compounds, so either may be the nearer.", "The real crystal may be a metal, without these band edges.", "The magnetic cell is twice as large as the crystal's primitive cell. That folds the bands, so the next band can be the same one, brought from another wavevector."], "on_the_method": {"known_error": "We have no test on magnets or on bands as narrow as its electrons' and holes', whose masses depend strongly on the functional and the U, and whose real carriers often hop as small polarons."}}, "run_times": {"this_property": ["r²SCAN+U single point with band energies, 4 runs (24 atoms, 128 k-points, spin-polarised): from 20 s (bands at 45 k-points) to 1.8 min (bands at 320 k-points) on 16 vCPUs (Intel Xeon), summing to 4.5 min.", "BoltzTraP2, band interpolation and Boltzmann transport (24 atoms, 4 bands, 68 irreducible k-points): 3 s on 4 vCPUs (AMD EPYC).", "Together these used 71 vCPU-minutes."]}}